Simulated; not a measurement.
{"formula": "K2Sn2S5", "space_group": "C2/c", "property": "a U for most anions' p and metals' d shells, and the gap", "method": {"name": "ACBN0, starting from the crystal as relaxed in r²SCAN+rVV10", "program": "Octopus 16.4; Quantum ESPRESSO 7.5", "run_in": "PBEsol+U by ACBN0", "as_run": ["Octopus calculated a U, less its J, for each shell below, from its own orbitals and occupations by ACBN0, self-consistently in PBEsol, without spin or spin–orbit coupling and with no atom moved."], "by_quantity": ["band gap: PBEsol with ACBN0's U's"], "in_general": "ACBN0 gives most anions' p shells and most metals' filled or filling d shells a U, from their Hartree–Fock energy, self-consistently in PBEsol without spin–orbit coupling. Its orbitals aren't orthogonalised, which can change gaps by 1 eV. A magnet starts from its ground state's order, and its orbitals' states aren't searched. On 67 crystals, four magnetic, our tests missed measured gaps by 0.5 eV on average, and by up to 2.4. Octopus calculates the U's and the bands, and Quantum ESPRESSO checks the gap with the same U's. Our own scripts read the gaps from them."}, "notes": ["Octopus calculated a U, less its J, for each shell below, from its own orbitals and occupations by ACBN0, self-consistently in PBEsol, without spin or spin–orbit coupling and with no atom moved.", "The band edges were sought on the k-mesh, and at the ground state's own edges and nearest valleys."], "values": {"band_gap_by_ACBN0_in_eV": 2.14, "mean_U_of_the_most_electronegative_anion's_p_shell_by_ACBN0_in_eV": 4.7}, "structure": {"cell": {"a": 11.04, "b": 7.705, "c": 11.628, "beta": 108.19}, "sites": [["K", "8f", 0.2219, 0.1653, 0.3177], ["Sn", "8f", 0.0934, 0.3419, 0.9416], ["S", "4e", 0, 0.8236, 0.25], ["S", "8f", 0.02, 0.3677, 0.1191], ["S", "8f", 0.1965, 0.0476, 0.0396]], "relaxed_in": "r²SCAN+rVV10", "starting_structure": "a calculated one from the Materials Project"}, "notes_on_the_results": {"notes": ["Hubbard U: Sn 4d 17.14, S1 3p 4.94, S2 3p 4.68 and S3 3p 4.70 eV. No other shell gets one. A state counts towards a U by its share on that shell, so the U is smaller, often by half, where the shell's band mixes with another.", "Band gap: those U's give 2.14 eV (Quantum ESPRESSO, which checks it, gives 2.15 eV). It is indirect, and the least direct one is 2.37 eV. In plain PBEsol, on the same structure, the gap is 1.47 eV."]}, "run_times": {"this_calculation": ["Octopus, PBEsol ACBN0 self-consistent DFT+U ground state with a second run without U (18 atoms, 2×2×2 k-mesh, 40×40×68 real-space grid): 39 min on 16 vCPUs (AMD EPYC)."]}}